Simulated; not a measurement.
{"formula": "Ga2(HPO3)3·4H2O", "space_group": "P2_1", "property": "spin–orbit splittings at the band edges", "method": {"name": "r²SCAN with spin–orbit coupling", "program": "dft", "known_error": "In our tests on 11 semiconductors with no atom heavier than tellurium, r²SCAN's split-off energies were typically 5% under the measured ones (in Carrier and Wei, arXiv:cond-mat/0403409), while its gaps are usually too narrow, and its spin splittings have had only one test against measurement (Sakano et al., arXiv:1205.3005)."}, "notes": ["The bands, and so the gap, were made self-consistent with spin–orbit coupling, with no atom moved.", "Coordinates of k are in the reciprocal axes of the conventional cell.", "The remaining notes are on the crystal's structure and ground state.", "The gap in r²SCAN is typically 20 to 30% too narrow, by our tests."], "structure": {"cell": {"a": 7.648, "b": 10.021, "c": 8.148, "beta": 110.85}, "sites": [["Ga", "2a", 0.0668, 0, 0.0237], ["Ga", "2a", 0.4131, 0.7708, 0.6217], ["H", "2a", 0.0426, 0.7337, 0.4554], ["H", "2a", 0.1055, 0.1603, 0.3684], ["H", "2a", 0.1235, 0.8228, 0.3363], ["H", "2a", 0.1594, 0.5922, 0.2949], ["H", "2a", 0.2337, 0.4513, 0.2478], ["H", "2a", 0.2576, 0.24, 0.5117], ["H", "2a", 0.2655, 0.0274, 0.6011], ["H", "2a", 0.2745, 0.9462, 0.7719], ["H", "2a", 0.3467, 0.6732, 0.0793], ["H", "2a", 0.3857, 0.3115, 0.9259], ["H", "2a", 0.4729, 0.4584, 0.7914], ["P", "2a", 0.2221, 0.7191, 0.9173], ["P", "2a", 0.2548, 0.2762, 1.0019], ["P", "2a", 0.4542, 0.9711, 0.3421], ["O", "2a", 0.0393, 0.6435, 0.8774], ["O", "2a", 0.0856, 0.3661, 0.919], ["O", "2a", 0.1281, 0.5134, 0.22], ["O", "2a", 0.1532, 0.7495, 0.4213], ["O", "2a", 0.1506, 0.1814, 0.4938], ["O", "2a", 0.1999, 0.8698, 0.931], ["O", "2a", 0.2151, 0.1297, 0.9554], ["O", "2a", 0.241, 0.9736, 0.2612], ["O", "2a", 0.3102, 0.6897, 0.7806], ["O", "2a", 0.3274, 0.9528, 0.6784], ["O", "2a", 0.3429, 0.304, 0.1997], ["O", "2a", 0.4655, 0.5964, 0.5526], ["O", "2a", 0.4841, 0.3462, 0.5427]], "relaxed_in": "r²SCAN", "starting_structure": "a measured one from the Crystallography Open Database"}, "values": {"r²SCAN_gap_without_the_coupling_eV": 6.25, "r²SCAN_gap_with_the_coupling_eV": 6.25, "valence_top_at": "near k = (0.08, 0, −0.25)", "conduction_bottom_at": "Γ", "valence_spin_splitting_meV": 2, "conduction_spin_splitting_meV": 0, "conduction_spin_splitting_coefficient_α_eV_Å": "under 0.05"}, "ground_state": {"method": "r²SCAN", "program": "dft", "energy_above_hull_meV_per_atom": 3, "magnetic_order": "none"}, "notes_on_the_results": {"notes": ["Without the coupling, neither edge is a threefold level that lies clear of the other bands, so no split-off energy is given.", "Spins at the valence edge: the band's two branches lie 1.6 meV apart. The edge lies 0.193 Å⁻¹ from Γ, where time reversal makes them meet, and 3.8 meV higher than the band there. That is more than the splitting, so the edge has been moved by something else, and no linear coefficient describes it.", "Spins at the conduction edge: the band's two branches lie within 1 meV of each other. Near Γ they have no splitting that is linear in k, or one with a coefficient under 0.05 eV Å."]}, "run_times": {"this_property": ["r²SCAN+SOC single point with band energies (58 atoms, 20 k-points, with a search for the band edges over many further k-points): 3.8 min on 16 vCPUs (AMD EPYC)."]}}